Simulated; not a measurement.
{"formula": "C15H9BrN2O3S", "space_group": "P-1", "property": "effective masses", "method": {"name": "r²SCAN+rVV10 without spin–orbit coupling or phonons, as the bare bands' conductivity masses, averaged over each edge's carriers at 300 K", "program": "The DFT code and BoltzTraP2 26.3.1"}, "notes": ["A carrier's mass is the harmonic mean over directions.", "The distance to the next band is the least at one k-point, among the states within 0.1 eV of the edge.", "A density-of-states mass gives the effective density of states at 300 K, and can lie under the conductivity mass where a band isn't parabolic.", "Values are capped at 50 mₑ. A heavier mass is only rough, and the interpolation's noise can make it far too light.", "Coordinates of k are in the reciprocal axes of the conventional cell.", "The remaining notes are on the crystal's structure and ground state.", "In a crystal of molecules, the gap in r²SCAN+rVV10 was typically 35 to 45% narrower than by G₀W₀ in our tests."], "caution": "The crystal's structure or ground state is in some doubt; see the notes after the results.", "structure": {"cell": {"a": 5.522, "b": 7.122, "c": 17.891, "alpha": 100.07, "beta": 91.55, "gamma": 99.61}, "sites": [["C", "2i", 0.0919, 0.0654, 0.2005], ["C", "2i", -0.0221, 0.2287, 0.9304], ["C", "2i", 0.1196, 0.206, 0.2743], ["C", "2i", 0.0474, 0.7912, 0.5929], ["C", "2i", 0.0383, 0.3184, 0.6727], ["C", "2i", 0.1007, 0.7694, 0.4578], ["C", "2i", 0.1496, 0.7678, 0.3816], ["C", "2i", 0.1923, 0.773, 0.1283], ["C", "2i", 0.0918, 0.8442, 0.676], ["C", "2i", 0.1334, 0.3141, 0.5209], ["C", "2i", 0.0749, 0.9333, 0.8597], ["C", "2i", 0.2278, 0.9162, 0.1929], ["C", "2i", 0.1124, 0.0796, 0.9239], ["C", "2i", 0.2697, 0.4025, 0.6524], ["C", "2i", 0.3192, 0.4016, 0.5771], ["H", "2i", 0.117, 0.3544, 0.2657], ["H", "2i", 0.0077, 0.3208, 0.7324], ["H", "2i", 0.0057, 0.3427, 0.9799], ["H", "2i", 0.2938, 0.2076, 0.305], ["H", "2i", 0.3282, 0.8314, 0.3653], ["H", "2i", 0.3637, 0.9123, 0.2369], ["H", "2i", 0.2459, 0.0767, 0.9689], ["H", "2i", 0.4107, 0.468, 0.6968], ["H", "2i", 0.4973, 0.4686, 0.5619], ["O", "2i", 0.3185, 0.4986, 0.0646], ["O", "2i", 0.2946, 0.929, 0.702], ["O", "2i", 0.4617, 0.6099, 0.1807], ["N", "2i", 0.1571, 0.298, 0.4441], ["N", "2i", 0.334, 0.6167, 0.124], ["S", "2i", 0.2904, 0.8636, 0.5383], ["Br", "2i", 0.2537, 0.7277, 0.8572]], "relaxed_in": "r²SCAN+rVV10", "starting_structure": "a measured one from the Crystallography Open Database"}, "values": {"electron_mass_mₑ": 5.2, "electron_masses_by_direction_mₑ": {"at 10° from [1−10]": 2.2, "at 7° from [110]": 12, "at 5° from the normal to the ab plane": 25}, "electron_density_of_states_mass_mₑ": 6.4, "effective_density_of_conduction_states_at_300_K_per_cm3": 4.1e+20, "conduction_bottom_at": "near k = (0.38, 0.22, −0.25)", "distance_to_the_next_conduction_band_eV": 0.05, "hole_mass_mₑ": 7.1, "hole_masses_by_direction_mₑ": {"at 5° from a": 3.3, "at 12° from the normal to the ac plane": 8.5, "normal to the ab plane": "over 50"}, "hole_density_of_states_mass_mₑ": 6.3, "effective_density_of_valence_states_at_300_K_per_cm3": 3.9e+20, "valence_top_at": "near k = (0.5, −0.23, 0.5)", "distance_to_the_next_valence_band_eV": 0.19}, "ground_state": {"method": "r²SCAN+rVV10", "program": "dft", "energy_above_hull_meV_per_atom": 381, "magnetic_order": "none"}, "notes_on_the_results": {"notes": ["Holes, whose edge lies at a point near k = (0.5, −0.23, 0.5): 3.26 mₑ at 5° from a, 8.46 at 12° from the normal to the ac plane and 4300 normal to the ab plane, with a harmonic mean of 7.06. Their density-of-states mass, with all bands and valleys, is 6.27 mₑ. At the edge's own wavevector, the next band lies 0.36 eV lower. Among the states within 0.1 eV of the edge, that vertical distance falls to about 0.19 eV.", "The remaining notes are on the crystal's structure and ground state.", "The crystal's relaxation moved far from the starting structure.", "Its volume ends 6% smaller than in the measured structure from which it began. The calculation leaves out thermal and zero-point expansion."], "on_the_method": {"known_error": "We have no test on crystals of molecules or on bands as narrow as its electrons' and holes', whose masses depend strongly on the functional, and whose real carriers often hop as small polarons."}}, "run_times": {"this_property": ["r²SCAN+rVV10 single point with band energies, 6 runs (62 atoms, 16 k-points): from 21 s (bands at 2 k-points) to 3.0 min (bands at 320 k-points) on 16 vCPUs, summing to 7.9 min.", "BoltzTraP2, band interpolation and Boltzmann transport (62 atoms, 8 bands, 553 irreducible k-points): 6 s on 4 vCPUs (AMD EPYC).", "Together these used 2.1 vCPU-hours."]}}